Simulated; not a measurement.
{"formula": "Fe5Si", "space_group": "C2/m", "property": "magnetocrystalline anisotropy and orbital moments", "method": {"name": "r²SCAN with spin–orbit coupling, in the projected form, by second variation, summed by tetrahedra, without the spins' canting", "program": "dft", "known_error": "On 20 ferromagnetic metals in our tests, given their measured structures and orders, it had the measured easy direction for 16 and the anisotropy constant within a factor of two for 10, but another order can reverse its sign. r²SCAN has no unique form for spins that can tilt. On 60 random magnets with small cells, in the DFT code but with smearing, older PAW data and coarser k-meshes, the spin–orbit part in its multicollinear form, which we trust less, differed from the projected form's by a median of 21%, and had the other sign for 6."}, "notes": ["Spin–orbit coupling is added to the collinear state by second variation. In r²SCAN the spin moments within atomic spheres are Fe1 2.76, Fe2 2.63, Fe3 2.56, Si −0.13 μB.", "The anisotropy field is 2K/M, the magnetic hardness is √(K/μ₀M²), and the bound on the energy product is for a coercivity as large as that field.", "The anisotropy is for 0 K, and includes the dipolar energy. We haven't tested the orbital moments against measurements.", "An element's sites are numbered as they come in the structure.", "The remaining notes are on the crystal's structure and ground state.", "r²SCAN puts the magnetic metals Cr, Fe and Co too low in energy beside many of their compounds, so one that has been made can seem unstable, most of all where that element is among its competing phases.", "r²SCAN can give a metal moments that are too large, or that the real one lacks, and can choose the wrong order."], "caution": "The crystal's structure or ground state is in some doubt; see the notes after the results.", "values": {"anisotropy_constant_MJ_per_m3": 0.99, "anisotropy_energy_meV_per_magnetic_atom": 0.086, "easy_axis": "b", "hard_axis": "[203]", "direction_is_clear_of_the_k_point_error": true, "anisotropy_field_T": 1.2, "magnetic_hardness_parameter": 0.53, "bound_on_the_energy_product_kJ_per_m3": 878, "spin_magnetisation_T": 2.1, "orbital_moments_μB": {"spins along b": {"Fe1": 0.053, "Fe2": 0.066, "Fe3": 0.06, "Si": -0.003}, "spins along [2 0 −3]": {"Fe1": 0.054, "Fe2": 0.061, "Fe3": 0.055, "Si": -0.002}}}, "structure": {"cell": {"a": 8.643, "b": 2.947, "c": 5.729, "beta": 108.48}, "sites": [["Fe", "2a", 0, 0, 0], ["Fe", "4i", 0.3354, 0, 0.1687], ["Fe", "4i", 0.3284, 0, 0.6662], ["Si", "2c", 0, 0, 0.5]], "relaxed_in": "r²SCAN", "starting_structure": "a calculated one from the Alexandria database"}, "ground_state": {"method": "r²SCAN", "program": "dft", "energy_above_hull_meV_per_atom": 36, "magnetic_order": "ferromagnetic"}, "notes_on_the_results": {"notes": ["The easiest direction is b. Spins along [2 0 −3] cost 0.086 meV per magnetic atom more, and along [203], the hardest, 0.134. The barrier between the first two is K = 0.99 MJ/m³, to within about 0.02 from the k-points and how they are summed.", "In meV per magnetic atom, the energy along [2 0 −3] less that along b is made of +0.077 from spin–orbit coupling in second variation with smearing, +0.003 from removing the smearing and +0.006 from the dipolar fields between the atoms (without a sample's shape). Half the change in each element's spin–orbit energy is Fe +0.077, Si −0.001. That splits what two elements cause together equally between them, and would add up to the first part if second order were exact.", "Orbital moments are means over a site's atoms, projected on orthogonalised (Löwdin) atomic orbitals, in second variation, and positive where parallel to the atom's spin.", "The dipolar part is summed over the spin density of the run without spin–orbit coupling. It leaves out each atom's field on itself, taking an atom to be all the points that lie nearest to it. With touching spheres as the atoms, it would be +0.005 meV per magnetic atom, in place of +0.006.", "In its projected form, r²SCAN sees the spin density only along the direction that is being tested, so a tilt of the spins away from that direction has no exchange field. Symmetry lets the spins cant when they lie along some of these directions. The projected form leaves out the energy of that canting, which can exceed the whole anisotropy, and reverse its sign.", "The finest k-mesh has 5,400 points. The directions' energies are summed on it by tetrahedra, which have no smearing but converge more slowly with the k-mesh. The density, the spin and orbital moments and the elements' shares have a Gaussian smearing of 0.1 eV. The PAW data and the cutoff, of 561 eV, are the defaults of the DFT code.", "The remaining notes are on the crystal's structure and ground state.", "Another structure of this formula, one from Alexandria in space group P-3m1, lies 35 meV per atom below the crystal."]}, "run_times": {"this_property": ["r²SCAN single point (6 atoms, 675 k-points, spin-polarised): 29 s on 4 vCPUs (Intel Xeon).", "NumPy and SciPy, dipolar sum over the spin density: 2 s on 4 vCPUs (Intel Xeon).", "r²SCAN single point with force-theorem magnetic anisotropy, continued from the converged state (6 atoms, 675 k-points, 5,400-point k-mesh for the non-self-consistent bands, spin-polarised): 5.9 min on 4 vCPUs (Intel Xeon).", "Together these used 26 vCPU-minutes."]}}